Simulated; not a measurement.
{"fragment": "Cl2", "formula": "Cl2", "face": "Ni(111)", "about": "Part of a network of reactions for the thermal atomic layer deposition of Ni on itself. The slab was cut from the crystal at rev-vdW-DF2's lattice (a = 3.497 Å), and is 6.1 Å thick, with its lowest 50% of atoms held. It's a magnet in rev-vdW-DF2, with up to 0.7 μB on an atom, and the learned potentials that proposed its structures take no spin. In rev-vdW-DF2's tests of this slab with Cl, CO and an adatom, a finer k-mesh than the energies' moved an energy of adsorption by up to 0.01 eV (0.8%), a wider cell (where the site was the same) by 0.007 eV (0.4%), and more held layers by 0.01 eV (0.6%), where the percentages are of those energies' mean size. r²SCAN+rVV10 makes the clean slab a stronger magnet than rev-vdW-DF2 does (0.81 μB an atom against 0.65), and can stand apart on it: counted from CH₄ and H₂, it puts a C atom 0.48 eV higher, against at most 0.13 on the pure metals without spin.", "method": "Plane-wave PAW DFT. rev-vdW-DF2 made the structures and vibrations, from starts that learned potentials proposed, and r²SCAN+rVV10, optB88-vdW and RPBE are single points on those structures. optB88-vdW is close kin to rev-vdW-DF2, so their agreement shows little, and RPBE has no dispersion, so it binds large fragments too weakly. A star marks what is adsorbed. Each fragment is alone in its cell on a clean face, where a film that grows is crowded and rough. Energies are electronic, with no zero-point energy unless they say so. The slab is Ni64, with its lowest 32 atoms held, in a cell of 0.85 nm² by 20 Å, with a dipole correction. Its k-mesh is 2×2 shifted for structures and 3×3 shifted for energies, which are extrapolated from a Gaussian smearing of 0.2 eV. Each energy had a search for lower electronic states. rev-vdW-DF2's also tested for a magnet, and the other methods have spin only where it found one. Free molecules and solids were relaxed in rev-vdW-DF2 too, in cells and meshes of their own, and each method has one cutoff for them and the slab. Atoms count as bonded within 1.22 times the sum of their covalent radii plus 0.1 Å, and hollows of different stacking aren't told apart. Wavenumbers are with the slab held still, so by the reduced mass the stretch of a bond to one of its atoms is too low, by up to about half where that atom is much the lighter.", "search": "The learned potential PET-MAD relaxed 40 starts, which were made by docking it at random sites. Another learned potential relaxed 48 more starts. DFT relaxed 2 of the proposed structures.", "known_errors": ["Against 9 binding energies of H, O and small molecules on Ru, Rh and Ir, derived from measurements, the mean absolute error was 0.33 eV (29% of the mean size) in rev-vdW-DF2, 0.49 (43%) in r²SCAN+rVV10, 0.33 (29%) in optB88-vdW and 0.29 (25%) in RPBE. In rev-vdW-DF2, all of them were too strong. RPBE's error is mostly that of NH₃ and two alkanes, which it binds too weakly or not at all. In rev-vdW-DF2, 7 differences between them of over 0.2 eV (0.61 on average) were 25% off, and 100% had the right sign. So rev-vdW-DF2 missed our pass mark (0.2 eV and 25%, with differences under 50% off and 85% right in sign). Trends between faces are barely tested. No measured case had a halogen, a precursor or a large ligand, or was on Mo or a compound.", "A random 75 early fragments were searched again, about three times as hard and from another seed. In rev-vdW-DF2 that found a state over 0.1 eV lower (3% of a mean formation energy) in 6 of them, by at most 0.8 eV. The larger ones among them had had about 50 to 65 starts on PET-MAD, where later ones have 112."], "first_starts_that_became_something_else_on_PET-MAD": {"2 Cl*": 40}, "outcome": "No minimum was found in which it stays whole. In rev-vdW-DF2 the lowest of its starts relaxed to 2 Cl*.", "run_times": ["a search for a fragment's poses with the learned potential PET-MAD (66 atoms): 196 s on 16 vCPUs (Intel Xeon).", "relaxations with a learned potential, and not DFT (66 atoms): 6 s on one shared H100.", "rev-vdW-DF2 relaxation of a slab, 3 runs (64 to 66 atoms): 78 to 163 s each on 16 vCPUs (AMD EPYC).", "rev-vdW-DF2 single point on a slab, with a search for lower electronic states, 2 runs (64 atoms): 79 to 169 s each on 16 vCPUs (AMD EPYC).", "r²SCAN+rVV10 single point on a slab, with a search for lower electronic states (64 atoms): 303 s on 16 vCPUs (AMD EPYC).", "optB88-vdW single point on a slab, with a search for lower electronic states (64 atoms): 140 s on 16 vCPUs (AMD EPYC).", "RPBE single point on a slab, with a search for lower electronic states (64 atoms): 141 s on 16 vCPUs (Intel Xeon)."]}